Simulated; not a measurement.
{"property": "core-level binding energies and their shifts (XPS)", "surface": "β-Si₃N₄(0001) with 6.0 NH₂ and 6.0 NH per nm²", "species": "HF (hydrogen fluoride), adsorbed whole. No atom of it is within bonding distance of the surface. It donates 1 hydrogen bond and accepts 1 hydrogen bond.", "structure_from": "r²SCAN+rVV10 in our DFT code relaxed it, after a search with a learned potential. It's the lowest structure found in which the adsorbate stays whole, and its reactions, which may lead lower, weren't searched for. In that functional it lies at -0.80 eV from the clean slab and the free adsorbate.", "series": ["Core levels after adsorption of the hydrides of C, N, O and F on β-Si₃N₄(0001) with 6.0 NH₂ and 6.0 NH per nm², changing the element", "Core levels after adsorption of the hydrogen halides on β-Si₃N₄(0001) with 6.0 NH₂ and 6.0 NH per nm², changing the halogen", "Core levels after adsorption of fluorinating gases on β-Si₃N₄(0001) with 6.0 NH₂ and 6.0 NH per nm², changing the gas", "Core levels after adsorption of HF on NHx-ended nitrides, changing the nitride", "Core levels after adsorption of HF on NHx-ended silicon nitride, changing its form and face", "Core levels after adsorption of HF on the metals, nitrides and oxides that meet in selective deposition, changing the surface", "Core levels after adsorption of HF on β-Si₃N₄(0001), changing how the surface is ended"], "slab": "The slab was cut from the bulk crystal, with five atomic planes. Its lowest layers are held at the bulk's places, and their cut bonds are capped with H. Its top was annealed with the learned potential PET-MAD-S 1.6, and r²SCAN+rVV10 then chose among several forms. Here its cell has 45 Si, 69 N, 46 H and F in all, on 1.50 nm², which makes 0.67 of the added species per nm². The crystal's own narrow channels run straight through the slab, to its held back.", "definition": "A binding energy is the energy that takes one electron out of that atom's core shell, with the other electrons relaxed and the nuclei held, as in the main line of an X-ray photoelectron spectrum (XPS). It counts from the clean face's vacuum level, with the substrate's own lines held where they are on the clean face, as spectra are aligned in practice. A measured spectrum counts from the sample's Fermi level, and so lies several eV lower, so it's the distances between the lines here, the substrate's included, that compare with one. A shift is this line less the other, so that a positive one is a higher binding energy. Its initial-state part is the change in the depth of the shell's Kohn–Sham level without a hole, and its final-state part is the rest, which is negative where the hole is better screened. Satellites, multiplets and vibrations are left out.", "method": "Plane-wave PAW DFT in VASP 6.6.1, in r²SCAN, HSE06 and PBEsol, all on that one structure, with a cutoff of 450 eV, real-space projectors, Gaussian smearing of 0.05 eV, the Γ point, and the Coulomb kernel cut off across the vacuum. The PAW files are Si_GW, N_GW, H and F. Each energy is the difference of two self-consistent total energies, with and without the hole (ΔSCF). The hole is spherical and has no spin, and the rest of the core is frozen. The runs have no spin. The electron leaves the slab. Our own classical correction turns the thin slab, with a hole in every cell, into a thick solid with one hole. It treats the hole as a charge in a layered dielectric (after Komsa and Pasquarello, Phys. Rev. Lett. 110, 095505, 2013), whose permittivity is the slab's own answer to a field in r²SCAN. With a hole the bands' fillings are held, with few or no empty bands, so VASP's warnings of too few bands and of their order are expected. The energy is minimised until a step gains under 3 meV, or for at most 16 steps (twice, if those still gain over 30), in PBEsol from the ground state's orbitals, and then in each other functional from the last one's. That aims at the state which grows out of the ground state, though where the hole pulls an empty level down, electrons can drift into it. Charges are Bader's, from critic2, and count the hole's own. They're only a rough guide to a shift, since a hole makes its atom's basin swell, and the border between two atoms of one element moves easily. So a species' gain of Bader electrons overstates what the hole draws from the slab, most of all where its atom is bonded to the surface. A bond here is a distance within about 0.4 Å of the sum of two covalent radii.", "scale": "The calculation gives only differences, so each functional is made to match one measured line of each element, which no shift depends on: F 1s at 694.31 eV in HF gas (as given by Beach, 1985); N 1s at 405.52 eV in NH3 gas (as given by Jana and Herbert, 2023); Si 2p3/2 at 107.1 eV in SiH4 gas (our estimate from the 107.3 eV that Ozaki et al., 2016 give for Si 2p, which we take for the doublet's centre).", "known_errors": "Our lab check was on OH, water and small molecules on oxides, half of them on TiO₂. r²SCAN missed 14 measured shifts between two lines of one element in one sample by 0.30 eV on average, or 11% of their mean size (HSE06 by 0.31 eV and PBEsol by 0.29 eV), and by 1.1 at most, and had the right sign in 14 of the 14 of 0.2 eV or more. It missed 4 distances between lines of unlike elements by 0.34 eV on average, or 0.16% (HSE06 by 0.26 eV and PBEsol by 0.53 eV), and by 0.5 at most. That met our own marks. It had no case like this one, with such a species on this sort of substrate, so these values' errors may be larger. On the molecules by which we chose the PAW files, r²SCAN's shifts differed on average from those of all-electron PySCF, whose whole core relaxes, by 0.03 eV for F (3%; 8 molecules; 0.01 eV in the final-state part alone), 0.04 eV for N (1%; 8 molecules; 0.02 eV in the final-state part alone) and 0.18 eV for Si (7%; 6 molecules; 0.11 eV in the final-state part alone). In tests on a few insulators and semiconductors, a line moved by 0.03 eV on average and 0.16 at most with the holes twice as far apart, at the same coverage (21 holes, in PBEsol); by 0.03 eV on average and 0.10 at most with a thicker slab (9 holes, in PBEsol); by 0.01 eV on average and 0.08 at most with a finer k-mesh (15 holes, in PBEsol); by 0.03 eV on average and 0.13 at most with a cutoff of 600 eV and exact projectors (9 holes, in r²SCAN). Between our thin slabs of one compound, the distance of the substrate's own lines from each other varies by up to about 0.4 eV (0.7 in SrTiO₃). No shift of a surface species from a free molecule was checked against measurements, and such a one also has the error of the face's vacuum level. The lines are for this coverage, and include the field of the species in the other cells. In three PBEsol tests outside metals, a quarter of the coverage moved a line by 0.14 to 0.37 eV, or 14 to 27% of the species' change to the vacuum level. A line also depends on its structure: bonds 0.02 Å shorter moved one molecule's Hf 4f by 0.22 eV.", "substrate": {"about": "Its own lines are of a hole on one atom near the clean slab's middle, which is only 4 Å under its outermost atoms, moved by their initial-state shifts to the mean of that element's atoms there.", "binding_energy_eV": {"Si 2p3/2": {"r²SCAN": 104.67, "HSE06": 104.68, "PBEsol": 104.55}, "N 1s": {"r²SCAN": 400.42, "HSE06": 400.44, "PBEsol": 400.55}}, "standard_deviation_of_those_atoms'_levels_in_r²SCAN_eV": {"Si": 0.05, "N": 0.1}, "electronic_permittivity_in_the_slab's_middle_in_r²SCAN": 4.1, "change_of_the_vacuum_level_from_the_clean_face's_in_r²SCAN_eV": 0.53}, "lines": [{"line": "F 1s", "atom": "F1", "which_is": "F in HF (which has no bond to the surface), bonded to H", "atoms_like_it_with_itself": 1, "bond_lengths_ang": {"H": [1.02]}, "hydrogen_bonds": ["accepted from N, 2.14 Å from the H", "donated to N, 1.47 Å from the H"], "height_over_the_clean_face's_outermost_heavy_atom_ang": 1.5, "binding_energy_eV": {"r²SCAN": 688.95, "HSE06": 688.86, "PBEsol": 688.93}, "shifts": [{"from": "free HF's F bonded to H", "eV": {"r²SCAN": -5.36, "HSE06": -5.45, "PBEsol": -5.38}, "initial-state_part_in_r²SCAN_eV": -2.6, "final-state_part_in_r²SCAN_eV": -2.76}], "in_r²SCAN": {"bader_charge_without_and_with_the_hole_e": [-0.83, 0.0], "species'_gain_of_bader_electrons_with_the_hole": 0.21, "correction_for_the_hole's_images_already_included_eV": 2.25}}], "agreement_of_the_functionals": {"shifts_whose_sign_they_agree_on": 1, "shifts_whose_sign_they_disagree_on": 0, "their_mean_span": "0.09 eV, or 2% of the shifts' mean size"}, "structure": {"about": "In Å, with z along the outward normal. The atoms with lines are numbered, and the rest of the species and the slab's nearest atoms follow.", "cell_ang": [[13.158, 0.0, 0.0], [-6.579, 11.395, 0.0], [0.0, 0.0, 20.0]], "atoms": ["F1 0.00 0.00 0.00", "H 0.73 -0.46 -0.55", "N 1.72 -1.04 -1.47", "H 2.65 -0.90 -1.08", "H 1.58 -2.04 -1.58", "H 0.14 1.98 -0.82", "H -1.48 -1.06 -1.23", "H -0.69 0.51 -2.29", "Si 1.40 -0.19 -2.98", "N -0.29 -0.03 -3.04", "N 0.11 2.75 -1.47", "N -2.42 -1.29 -1.52", "N 2.06 1.38 -2.80", "H -2.99 -1.50 -0.72"]}, "run_times": ["the ground state of a slab in VASP, in PBEsol and then r²SCAN and then HSE06, with its answer to a field (161 atoms): 1,462 s on 16 vCPUs (AMD EPYC).", "a core hole of a slab in VASP, in PBEsol and then r²SCAN and then HSE06 (161 atoms): 766 s on 16 vCPUs (AMD EPYC)."]}